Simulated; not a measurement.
{"step": "Mo(NH)F4* → MoF4* + NH*", "face": "β-Mo₂N(001)", "about": "Part of a network of reactions for the thermal atomic layer deposition of Mo2N on itself. The slab was cut from the crystal at rev-vdW-DF2's lattice (a = 4.244, c = 7.987 Å), and is 10.3 Å thick, with its lowest 67% of atoms held and Mo and N outermost. In rev-vdW-DF2 it had the lowest surface energy of 12 endings with the film's own formula, of 8 low-index faces that aren't polar, each in its smallest cell. In rev-vdW-DF2's tests of this slab with Cl, CO and an adatom, a finer k-mesh than the energies' moved an energy of adsorption by up to 0.03 eV (1.3%), a wider cell (where the site was the same) by 0.01 eV (0.4%), and more held layers by 0.01 eV (0.6%), where the percentages are of those energies' mean size. In rev-vdW-DF2 3.5% of the bulk crystal's phonon modes are imaginary, down to 125i cm⁻¹, so it may distort, though this slab didn't. By that functional's static energies this ending would take up more N wherever the film is stable, so a lone fragment here binds to a face that would probably be partly covered. Vibrations are taken on a rigid slab, so by the reduced mass the stretch of a bond to one of its N, other than H's, can be a quarter or more too low. The film is taken to be this form of the crystal, though it may grow in another, or be amorphous.", "method": "Plane-wave PAW DFT in our DFT code. rev-vdW-DF2 made the structures and vibrations, from starts that learned potentials proposed, and r²SCAN+rVV10, optB88-vdW and RPBE are single points on those structures. optB88-vdW is close kin to rev-vdW-DF2, so their agreement shows little, and RPBE has no dispersion, so it binds large fragments too weakly. A star marks what is adsorbed. Each fragment is alone in its cell on a clean face, where a film that grows is crowded and rough. Energies are electronic, with no zero-point energy unless they say so. The slab is Mo72N36, with its lowest 72 atoms held, in a cell of 1.08 nm² by 27.5 Å, with a dipole correction. Its k-mesh is 2×2 shifted for structures and 3×3 shifted for energies, which are extrapolated from a Gaussian smearing of 0.2 eV. Each energy had a search for lower electronic states. rev-vdW-DF2's also tested for a magnet, and the other methods have spin only where it found one. Wavenumbers are with the slab held still, so by the reduced mass the stretch of a bond to one of its atoms is too low, by up to about half where that atom is much the lighter. Reactants and products are each at their lowest found, and apart, from runs that aren't among those timed here. Atoms count as bonded within 1.22 times the sum of their covalent radii plus 0.1 Å, and hollows of different stacking aren't told apart.", "search": "The learned potential PET-MAD began 18 scans and 40 guesses with the bonds half made, and refined the lowest, which it also tried at 24 other places. Another learned potential climbed from 32 copies of the lowest tops. DFT tried 2 of the lowest paths, and a lower one may exist. Moves between sites and conformers are taken to be faster than the step. One calculator jumped between all these structures, which is the likely cause of any warning on its trajectory's energy.", "known_errors": ["Against 15 barriers of small molecules on Ru, Rh, Ir and NiAl, derived from measurements (three are those of functionals that match molecular beams, one of them RPBE), the mean absolute error was 0.41 eV (46% of the mean size) in rev-vdW-DF2, 0.50 (55%) in r²SCAN+rVV10, 0.35 (39%) in optB88-vdW and 0.16 (18%) in RPBE. On average rev-vdW-DF2 put the 7 from the gas 0.56 eV (77%) too low, the 5 splittings on the surface 0.29 eV (31%) too low and the 3 recombinations 0.28 eV (22%) too high. In rev-vdW-DF2, 29 differences between them of over 0.2 eV (0.87 on average) were 58% off, and 86% had the right sign. So rev-vdW-DF2 missed our pass mark (0.2 eV and 25%, with differences under 50% off and 85% right in sign). RPBE met it. Trends between faces are barely tested. No measured case had a halogen, a precursor or a large ligand, or was on Mo or a silicide.", "In all 26 whole reactions that were checked against tabulated enthalpies (of metal halides, carbonyls and RuO₄), all four methods put the way from the gaseous precursor to the film too far uphill, by a mean 1.6 to 1.9 eV a molecule (47% to 57% of the mean size). Their spread doesn't show this error, and how it's shared among the steps is unknown.", "A random 162 steps were searched again on PET-MAD alone, about three times as hard and from another seed. In rev-vdW-DF2 its top was over 0.1 eV lower (about 14% of a typical barrier) in 24, and that much higher in 11. Only 10 of the lower ones were converged saddles that lead to the products, and those were at most 0.5 eV lower.", "As a test of the program alone, VASP made r²SCAN+rVV10 single points on the same structures for 1099 steps of smaller fragments without spin. Its barriers differed from our DFT code's by a mean 0.004 eV (0.6% of their mean size), and by at most 0.03."], "outcome": "The top is a saddle that was converged on DFT's forces, with a negative curvature along its mode. DFT relaxations from its two sides gave the structures before and after it. Those could stop at 0.05 eV/Å, so either may be a shelf and no true minimum.", "top_above_the_reactants_eV": {"rev-vdW-DF2": 1.54, "r²SCAN+rVV10": 1.6, "optB88-vdW": 1.49, "RPBE": 1.64, "range": "0.15 eV, 10% of their mean size (0.11 eV without RPBE)"}, "reaction_energy_eV": {"rev-vdW-DF2": -0.11, "r²SCAN+rVV10": -0.27, "optB88-vdW": -0.13, "RPBE": 0.13, "range": "0.40 eV, 250% of their mean size (0.16 eV without RPBE)", "signs": "differ, but only by RPBE's"}, "rates": {"about": "By transition-state theory, at kT/h over the highest in free energy of the top and the two sides, with no tunnelling, diffusion or count of equivalent paths. Where two fragments meet, a constant is per site, and is to be multiplied by both coverages. The adsorbate's atoms vibrate harmonically on a rigid slab, with imaginary modes and those under 50 cm⁻¹ raised to that, which understates the entropy of what is loosely bound.", "°C": [200, 300, 400], "forward": {"rev-vdW-DF2_zero_point_change_to_the_top_eV": -0.04, "rev-vdW-DF2_prefactor_over_the_top_at_300_°C_per_s": "1.1e+13", "log10_rate_constant_per_s": {"rev-vdW-DF2": [-3.0, -0.2, 1.8], "r²SCAN+rVV10": [-3.7, -0.7, 1.4], "optB88-vdW": [-2.4, 0.3, 2.2], "RPBE": [-4.1, -1.0, 1.1], "range": [1.7, 1.3, 1.1], "range_without_RPBE": [1.3, 1.0, 0.8]}}, "backward": {"rev-vdW-DF2_zero_point_change_to_the_top_eV": -0.01, "rev-vdW-DF2_prefactor_over_the_top_at_300_°C_per_s": "9.1e+12", "log10_rate_constant_per_s": {"rev-vdW-DF2": [-4.5, -1.4, 0.7], "r²SCAN+rVV10": [-6.9, -3.4, -1.0], "optB88-vdW": [-4.2, -1.1, 1.0], "RPBE": [-3.0, -0.2, 1.8], "range": [3.9, 3.2, 2.8], "range_without_RPBE": [2.7, 2.3, 2.0]}}}, "in_rev-vdW-DF2": {"apart": {"Mo(NH)F4*": "Mo to 4 Mo; F to 1 Mo (×3); N to 1 Mo", "MoF4*": "Mo to 4 Mo; F to 1 Mo (×4)", "NH*": "N to 4 Mo"}, "along_the_path": {"before": {"eV_against_the_top_on_the_structures_mesh": -1.53, "parting_Mo1–N6_Å": 1.85, "bonded": "Mo to 4 Mo; F to 1 Mo (×3); N to 1 Mo"}, "top": {"eV_against_the_top_on_the_structures_mesh": 0.0, "parting_Mo1–N6_Å": 2.4, "bonded": "Mo to 4 Mo; F to 1 Mo (×3); N to 2 Mo"}, "after": {"eV_against_the_top_on_the_structures_mesh": -1.29, "parting_Mo1–N6_Å": 3.75, "bonded": "Mo to 4 Mo; F to 1 Mo (×3); N to 4 Mo"}}, "at_the_top": {"bonds_to_the_slab_Å": {"Mo1–Mo(s)": [2.5, 2.77, 2.98, 3.21], "F2–Mo(s)": [2.14], "F4–Mo(s)": [2.09], "F5–Mo(s)": [2.09], "N6–Mo(s)": [2.05, 2.23]}, "own_bonds_Å": {"Mo1–F2": 2.09, "Mo1–F3": 1.91, "Mo1–F4": 2.06, "Mo1–F5": 2.04, "Mo1–N6": 2.4, "N6–H7": 1.03}, "bader_charge_e": -1.73, "bader_charges_e": {"Mo1": 1.69, "F2": -0.68, "F3": -0.61, "F4": -0.67, "F5": -0.66, "N6": -1.15, "H7": 0.35}, "work_function_eV": {"clean": 4.15, "with_it": 5.24}, "d_band_centre_of_the_bonded_atoms_when_clean_eV": -0.31, "largest_move_of_a_slab_atom_Å": 0.41, "wavenumbers_cm-1": "52i 70 91 153 163 185 212 228 244 297 305 350 358 386 438 473 550 584 648 883 3310", "structure_Å": "Mo1 0.00 0.00 1.63; F2 -1.57 -1.36 1.85; F3 0.34 0.46 3.46; F4 -1.63 1.25 1.83; F5 1.19 -1.64 1.82; N6 2.04 1.23 1.36; H7 1.97 1.96 2.08; Mo(s) 0.89 1.24 -0.35; Mo(s) -1.98 -1.72 -0.21; Mo(s) -2.01 1.18 -0.22; Mo(s) 0.91 -1.82 -0.24; Mo(s) 3.69 1.25 -0.14"}}, "doubts": ["Some of these results are doubtful; see the notes after them."], "notes_on_the_results": {"doubts": ["MoF4* has a moment in r²SCAN+rVV10 that differs from rev-vdW-DF2's by over 2 μB, so that energy may include the slab's own magnetism."]}, "run_times": ["a search for a fragment's poses with the learned potential PET-MAD (115 atoms): 954 s on 16 vCPUs (AMD EPYC).", "a search for a step's saddles with the learned potential PET-MAD (115 atoms): 1,012 s on 16 vCPUs (AMD EPYC).", "rev-vdW-DF2 search for a saddle and its ends in our DFT code, with the learned potential PET-MAD choosing the steps (115 atoms): 2,542 s on 16 vCPUs (AMD EPYC).", "rev-vdW-DF2 relaxation of a slab in our DFT code (108 atoms): 56 s on 16 vCPUs (AMD EPYC).", "rev-vdW-DF2 single point on a slab in our DFT code, with a search for lower electronic states, 2 runs (108 atoms): 31 to 1,487 s each on 16 vCPUs (AMD EPYC, Intel Xeon).", "r²SCAN+rVV10 single point on a slab in our DFT code, with a search for lower electronic states, 2 runs (108 to 115 atoms): 227 to 274 s each on 16 vCPUs (AMD EPYC).", "optB88-vdW single point on a slab in our DFT code, with a search for lower electronic states, 2 runs (108 to 115 atoms): 81 to 95 s each on 16 vCPUs (AMD EPYC, Intel Xeon).", "RPBE single point on a slab in our DFT code, with a search for lower electronic states, 2 runs (108 to 115 atoms): 122 to 282 s each on 16 vCPUs (Intel Xeon).", "searches for saddles and their ends with a learned potential, and not DFT (115 atoms): 25 s on one shared H100.", "rev-vdW-DF2 single point on a slab in our DFT code, with a search for lower electronic states (115 atoms): 856 s on 32 vCPUs (Intel Xeon).", "rev-vdW-DF2 force constants of an adsorbate by finite differences in our DFT code, 2 runs (115 atoms): 1,099 to 1,206 s each on 16 vCPUs (AMD EPYC, Intel Xeon)."]}